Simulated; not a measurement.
{"formula": "C28H28CuN14", "space_group": "P-1", "property": "electric field gradients and quadrupole couplings", "method": {"name": "r²SCAN+rVV10", "program": "dft", "known_error": "In our tests on 74 crystals, none a known magnet or with a U, 83 quadrupole couplings lay typically 10% from the measured ones, but small ones can be far off, and in four salts with nearly degenerate d orbitals Fe's Mössbauer splittings were mostly 1.6 to 3 times too large."}, "notes": ["The gradients are for atoms at rest. Vzz is the tensor's principal value of largest size. A coupling is the size of eQVzz/h, for the isotope's tabulated quadrupole moment Q (Stone, IAEA, INDC(NDS)-0833, 2021). A site's number counts its element's sites in the structure's order.", "The gradients are those of the magnetic state, whose order, uneven filling of the orbitals or slight distortion can give a site a gradient or an asymmetry that the structure's symmetry forbids. Where it makes a site's atoms differ, the largest is given. An NQR line leaves out the hyperfine field of that order, which would split it.", "Our tests had no ²H, and no ¹⁴N in a molecule. Where water or a CH₃, NH₃ or NH₄ group turns, a measured coupling is an average, and can be far smaller.", "The remaining notes are on the crystal's structure and ground state.", "r²SCAN makes azides too stable beside N₂. So an azide can seem stable though the real one would release energy by giving off N₂.", "Without a U, the gap in r²SCAN+rVV10 of a compound with moments on an open d shell can be several times too narrow.", "r²SCAN+rVV10 can choose the wrong magnetic order, or give one to a crystal that really has none."], "caution": "The crystal's structure or ground state is in some doubt; see the notes after the results.", "values": {"sites": {"Cu": {"Vzz_1e21_V_per_m2": -11.1, "asymmetry": 0.03, "Vzz_axis": "at 89° to its shortest bond (to N)", "isotope": "63Cu", "quadrupole_coupling_size_MHz": 58.9, "highest_NQR_line_MHz": 29.5}, "C1": {"Vzz_1e21_V_per_m2": -2.12, "asymmetry": 0.07}, "C2": {"Vzz_1e21_V_per_m2": 3.04, "asymmetry": 0.12}, "C3": {"Vzz_1e21_V_per_m2": -1.96, "asymmetry": 0.23}, "C4": {"Vzz_1e21_V_per_m2": -2.3, "asymmetry": 0.63}, "C5": {"Vzz_1e21_V_per_m2": 3.13, "asymmetry": 0.14}, "C6": {"Vzz_1e21_V_per_m2": 3.26, "asymmetry": 0.06}, "C7": {"Vzz_1e21_V_per_m2": -2.33, "asymmetry": 0.18}, "C8": {"Vzz_1e21_V_per_m2": 3.4, "asymmetry": 0.33}, "C9": {"Vzz_1e21_V_per_m2": -2.06, "asymmetry": 0.06}, "C10": {"Vzz_1e21_V_per_m2": 2.32, "asymmetry": 0.52}, "C11": {"Vzz_1e21_V_per_m2": 2.79, "asymmetry": 0.14}, "C12": {"Vzz_1e21_V_per_m2": 3.77, "asymmetry": 0.42}, "C13": {"Vzz_1e21_V_per_m2": 2.37, "asymmetry": 0.64}, "C14": {"Vzz_1e21_V_per_m2": -2.29, "asymmetry": 0.61}, "N1": {"Vzz_1e21_V_per_m2": 4.48, "asymmetry": 0.04, "isotope": "14N", "quadrupole_coupling_size_MHz": 2.22, "highest_NQR_line_MHz": 1.68}, "N2": {"Vzz_1e21_V_per_m2": -4.79, "asymmetry": 0.47, "isotope": "14N", "quadrupole_coupling_size_MHz": 2.37, "highest_NQR_line_MHz": 2.05}, "N3": {"Vzz_1e21_V_per_m2": -1.17, "asymmetry": 0.04, "isotope": "14N", "quadrupole_coupling_size_MHz": 0.578, "highest_NQR_line_MHz": 0.44}, "N4": {"Vzz_1e21_V_per_m2": 3.93, "asymmetry": 0.07, "isotope": "14N", "quadrupole_coupling_size_MHz": 1.94, "highest_NQR_line_MHz": 1.49}, "N5": {"Vzz_1e21_V_per_m2": -4.58, "asymmetry": 0.52, "isotope": "14N", "quadrupole_coupling_size_MHz": 2.26, "highest_NQR_line_MHz": 1.99}, "N6": {"Vzz_1e21_V_per_m2": -4.97, "asymmetry": 0.17, "isotope": "14N", "quadrupole_coupling_size_MHz": 2.46, "highest_NQR_line_MHz": 1.95}, "N7": {"Vzz_1e21_V_per_m2": -4.69, "asymmetry": 0.19, "isotope": "14N", "quadrupole_coupling_size_MHz": 2.32, "highest_NQR_line_MHz": 1.85}, "H1": {"Vzz_1e21_V_per_m2": 2.9, "asymmetry": 0.05, "isotope": "2H", "quadrupole_coupling_size_MHz": 0.2, "highest_NQR_line_MHz": 0.153}, "H2": {"Vzz_1e21_V_per_m2": 2.94, "asymmetry": 0.07, "isotope": "2H", "quadrupole_coupling_size_MHz": 0.203, "highest_NQR_line_MHz": 0.156}, "H3": {"Vzz_1e21_V_per_m2": 2.79, "asymmetry": 0.06, "isotope": "2H", "quadrupole_coupling_size_MHz": 0.193, "highest_NQR_line_MHz": 0.148}, "H4": {"Vzz_1e21_V_per_m2": 2.8, "asymmetry": 0.06, "isotope": "2H", "quadrupole_coupling_size_MHz": 0.193, "highest_NQR_line_MHz": 0.148}, "H5": {"Vzz_1e21_V_per_m2": 2.85, "asymmetry": 0.09, "isotope": "2H", "quadrupole_coupling_size_MHz": 0.197, "highest_NQR_line_MHz": 0.153}, "H6": {"Vzz_1e21_V_per_m2": 2.69, "asymmetry": 0.08, "isotope": "2H", "quadrupole_coupling_size_MHz": 0.186, "highest_NQR_line_MHz": 0.143}, "H7": {"Vzz_1e21_V_per_m2": 2.94, "asymmetry": 0.1, "isotope": "2H", "quadrupole_coupling_size_MHz": 0.203, "highest_NQR_line_MHz": 0.157}, "H8": {"Vzz_1e21_V_per_m2": 2.7, "asymmetry": 0.09, "isotope": "2H", "quadrupole_coupling_size_MHz": 0.186, "highest_NQR_line_MHz": 0.144}, "H9": {"Vzz_1e21_V_per_m2": 2.63, "asymmetry": 0.08, "isotope": "2H", "quadrupole_coupling_size_MHz": 0.182, "highest_NQR_line_MHz": 0.14}, "H10": {"Vzz_1e21_V_per_m2": 2.97, "asymmetry": 0.07, "isotope": "2H", "quadrupole_coupling_size_MHz": 0.206, "highest_NQR_line_MHz": 0.158}, "H11": {"Vzz_1e21_V_per_m2": 2.57, "asymmetry": 0.05, "isotope": "2H", "quadrupole_coupling_size_MHz": 0.177, "highest_NQR_line_MHz": 0.135}, "H12": {"Vzz_1e21_V_per_m2": 2.92, "asymmetry": 0.1, "isotope": "2H", "quadrupole_coupling_size_MHz": 0.202, "highest_NQR_line_MHz": 0.157}, "H13": {"Vzz_1e21_V_per_m2": 2.5, "asymmetry": 0.06, "isotope": "2H", "quadrupole_coupling_size_MHz": 0.173, "highest_NQR_line_MHz": 0.132}, "H14": {"Vzz_1e21_V_per_m2": 2.86, "asymmetry": 0.07, "isotope": "2H", "quadrupole_coupling_size_MHz": 0.197, "highest_NQR_line_MHz": 0.152}}}, "structure": {"cell": {"a": 8.204, "b": 9.253, "c": 9.377, "alpha": 74.41, "beta": 89.72, "gamma": 74.95}, "sites": [["Cu", "1a", 0, 0, 0], ["C", "2i", 0.1152, 0.0582, 0.2814], ["C", "2i", 0.1308, 0.357, 0.4383], ["C", "2i", 0.1783, 0.8132, 0.2922], ["C", "2i", 0.1988, 0.9789, 0.417], ["C", "2i", 0.2125, 0.3904, 0.3082], ["C", "2i", 0.224, 0.3007, 0.5744], ["C", "2i", 0.2728, 0.7633, 0.9104], ["C", "2i", 0.3315, 0.6952, 0.5431], ["C", "2i", 0.3517, 0.9722, 0.897], ["C", "2i", 0.3871, 0.3699, 0.3123], ["C", "2i", 0.3982, 0.281, 0.5795], ["C", "2i", 0.4686, 0.4031, 0.1675], ["C", "2i", 0.4811, 0.3164, 0.4497], ["C", "2i", 0.4825, 0.8718, 0.8531], ["N", "2i", 0.0468, 0.2634, 0.936], ["N", "2i", 0.1044, 0.9533, 0.205], ["N", "2i", 0.1245, 0.357, 0.9065], ["N", "2i", 0.2003, 0.4516, 0.8741], ["N", "2i", 0.2225, 0.9031, 0.9325], ["N", "2i", 0.2368, 0.8238, 0.4222], ["N", "2i", 0.4301, 0.7404, 0.8618], ["H", "2i", 0.0052, 0.6253, 0.568], ["H", "2i", 0.064, 0.1815, 0.2328], ["H", "2i", 0.1407, 0.4322, 0.2015], ["H", "2i", 0.1616, 0.2723, 0.6765], ["H", "2i", 0.1885, 0.7046, 0.2659], ["H", "2i", 0.2007, 0.6783, 0.927], ["H", "2i", 0.2339, 0.0174, 0.5083], ["H", "2i", 0.2755, 0.7081, 0.646], ["H", "2i", 0.3111, 0.5883, 0.5269], ["H", "2i", 0.3416, 0.0875, 0.9068], ["H", "2i", 0.3695, 0.4585, 0.0777], ["H", "2i", 0.3945, 0.1188, 0.1823], ["H", "2i", 0.447, 0.5222, 0.8363], ["H", "2i", 0.47, 0.2389, 0.6863]], "relaxed_in": "r²SCAN+rVV10", "starting_structure": "a measured one from the Crystallography Open Database"}, "ground_state": {"method": "r²SCAN+rVV10", "program": "dft", "energy_above_hull_meV_per_atom": 245, "magnetic_order": "ferromagnetic", "kind_of_order_is_decided_in_this_method": false}, "notes_on_the_results": {"notes": ["By Löwdin's projections, Cu's d orbitals hold 9.30 electrons, and dxy + dx²−y² − (dxz + dyz)/2 − dz² is −0.60, with z along the axis of Vzz. These counts move charge from anions to cations, so they compare only between sites with like neighbours, and to about 0.03 electron. A positive imbalance makes Vzz more positive, but uneven p orbitals, which aren't counted, often outweigh it.", "The remaining notes are on the crystal's structure and ground state.", "The crystal's relaxation began in space group P1 with 71 atoms in the primitive cell, and ended within 0.03 Å of the higher symmetry of space group P-1.", "The magnetic order is undecided, since the lowest states are too close to rank with confidence. The spins lie 8.2 Å or more apart and hardly couple, so they would be paramagnetic at all but the lowest temperatures."]}, "run_times": {"this_property": ["r²SCAN+rVV10 single point with electric field gradients (71 atoms, 64 k-points, spin-polarised): 3.2 min on 16 vCPUs (AMD EPYC).", "r²SCAN+rVV10 single point (71 atoms, 64 k-points, spin-polarised): 5.6 min on 16 vCPUs (AMD EPYC).", "Together these used 2.4 vCPU-hours."]}}